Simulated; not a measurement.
{"formula": "CuZnAuO4", "space_group": "Imma", "property": "Bader charges", "method": {"name": "r²SCAN+U (U = 3 eV on Cu), with Bader's analysis of the density", "program": "our DFT code", "known_error": "In our tests on over 100 crystals, our DFT code's and VASP's mean charges of an element differed by 0.01 e in the median, and by about 0.3 e at most, in perchlorates, where our DFT code's match a calculation with all the electrons."}, "notes": ["Sites are numbered by element in the order of the structure's list, and are given only where an element's atoms differ by 0.05 e or more.", "A Bader charge is not an oxidation state: in a salt it's usually smaller, and in an alloy it also counts how the atoms share the space.", "Our own script averages the atoms' charges, and gives any maximum of the density on a bond between two like atoms of a non-metal or metalloid to those atoms.", "The values leave out spin–orbit coupling.", "The remaining notes are on the crystal's structure and ground state.", "r²SCAN+U puts Cu's and Ag's filled d levels too high, so such a compound's gap is typically 0.8 to 1.5 eV too narrow, and can close."], "values": {"mean_charges_e": {"Cu": 1.28, "Zn": 1.39, "Au": 1.21, "O": -0.97}, "charges_of_unlike_sites_e": {"O1": -1.0, "O2": -0.94}, "mean_basin_volumes_Å3": {"Cu": 10.0, "Zn": 11.1, "Au": 16.7, "O": 13.1}}, "structure": {"cell": {"a": 5.449, "b": 5.792, "c": 11.429}, "sites": [["Cu", "4c", 0.25, 0.25, 0.25], ["Zn", "4e", 0, 0.25, 0.6459], ["Au", "4a", 0, 0, 0], ["O", "8h", 0, 0.0378, 0.2638], ["O", "8i", 0.2422, 0.25, 0.9716]], "relaxed_in": "r²SCAN+U (U = 3 eV on Cu)", "starting_structure": "a calculated one from the Alexandria database"}, "ground_state": {"method": "r²SCAN+U", "program": "our DFT code", "energy_above_hull_meV_per_atom": 118, "magnetic_order": "none"}, "run_times": {"this_property": ["Our DFT code, r²SCAN+U single point with Bader charges (14 atoms, 240 k-points): 37 s on 4 vCPUs (Intel Xeon)."]}}